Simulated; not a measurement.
{"material": "amorphous SiO₂/largely crystalline HfO₂ with an oxide layer of Bi, at 10.9×10¹⁴ cations/cm²", "family": "thinner and thicker dipole layers between amorphous silica and largely crystalline hafnia", "design": {"dopant": "Bi", "codopant": null, "share": 50, "cations": 12}, "added_cations_1e14_per_cm2": {"Bi": 10.88}, "method": "Learned potentials made this structure. NEP89 quenched the two films, and PET-MAD relaxed them, and then, with every mass set to 25 u, melted the middle of the stack at 5000 K, held it at 3200 K for 4.5 ps, cooled it to 1400 K in 9 ps and then to 100 K, and relaxed it. r²SCAN at 500 eV (PAW, Γ point, dipole correction) then relaxed it for up to 12 steps, towards 0.12 eV/Å. Atoms tagged 0 stayed where the potentials put them, and those tagged 2 moved as one body. The undoped stacks' and crystalline oxides' values were calculated beforehand in the DFT code, with the same PAW files. A threshold shift is the vacuum step of a blank, which is the same stack with a layer of HfO₂, less this stack's. The blank's layer has as many cations as this one. What HSE06 adds to the blank is taken from a blank with eight. No cell was tested for whether bonds still join the silica to the hafnia.", "check_against_measurements": "At this dose the method failed its check. With La, Al and Y, mean shifts from the blank were 0.37 V off, where predicting no shift gives 0.29, though the three came out in the measured order. From the stack with no layer, which wasn't the check's zero, they were 0.20 V off. The measured values were interpolated or scaled from other doses, and the other elements and quantities are unchecked at this one. No measured shift was compared for Bi.", "limits": "There is no silicon channel, gate metal or fixed charge, and the layer was put at the interface by hand. The potentials have no explicit long-range electrostatics. PET-MAD's energies favour large dipoles more than r²SCAN's do, so it probably exaggerates differences between layers. The slab's free faces can set its gap. The melt's height is fixed by an assumed volume for each oxide, which the added thickness mostly repeats.", "note": "This is one small glass. Its step scatters from glass to glass by 0.6 to 1.2 V, depending on the layer, so only the mean of many is a prediction. A state's shares are as the DFT code divides it among the atoms, and another division would give other shares.", "zero_of_the_shifts": "The blank only adds HfO₂ to HfO₂, which should shift nothing, yet its vacuum step lies 0.41 ± 0.05 V from that of the stack with no layer, for an unknown cause. So the zero of these shifts is unsure by about that much, and those from the blank were mostly more negative than the measured ones.", "threshold_shift_of_all_cells_V": {"mean": -0.987, "standard_error": 0.062, "cells": 127, "mean_from_the_stack_with_no_layer": -0.577}, "r2SCAN": {"vacuum_step_hafnia_less_silica_eV": 0.258, "slab_gap_eV": 3.154, "highest_filled_state_shares": {"O": 0.95, "Si": 0.0, "Hf": 0.04, "Bi": 0.0}, "lowest_empty_state_shares": {"O": 0.49, "Si": 0.05, "Hf": 0.0, "Bi": 0.47}, "threshold_shift_V": -2.052, "largest_force_left_eV_per_angstrom": 0.074, "dopants": {"Bi": {"effective_coordination_number": 3.84, "oxygen_bond_angstrom": 2.2, "share_of_its_oxygens_on_Si": 0.57, "share_of_its_oxygens_on_Hf": 0.41}}, "Si_O_Si_bridges": 37, "oxygens_on_one_Si": 22, "O_O_bonds": 0}, "structure_from_the_learned_potentials": {"cell_angstrom": [10.5, 10.5, 32.0], "elements": "O O O O O O O O O O Si O O Si O Si O Si Si Si O O Si O Si Si O O O O O O O O O Si Si Si Si O O O O Si Si Si Si O O O O O O Si O Si Si Si O Si Si O O O Si O O O O O O O O O Hf O O Hf O O O O Hf Hf O Hf Hf O O O O O O O Hf Hf Hf O O O Hf O O O O Hf O O O O O Hf Hf O O O O Hf O O O Hf Hf O O Hf Hf O O O Hf O Hf O O Hf Hf O Hf O Hf O O O O Bi Bi O O Bi O Bi Bi Bi O O Bi O Bi O Bi O O Bi O O O O Bi O O Bi O O", "tags": "111111010110011001101100110001111110100000001100101011010100010101000000212212122222111121121111122112211112221212222211212122112222211111212211111111111111111111111111111111", "positions_angstrom": [[2.809, 7.471, 12.379], [8.512, 8.0, 15.463], [8.954, 9.587, 10.835], [3.296, 0.892, 11.657], [9.631, 4.29, 11.068], [3.395, 9.066, 15.219], [4.453, 9.65, 7.068], [1.693, 0.204, 13.569], [8.537, 1.467, 6.62], [8.59, 6.882, 10.946], [4.395, 7.708, 12.574], [7.376, 3.233, 5.307], [0.946, 4.693, 7.308], [0.301, 3.834, 12.11], [5.709, 0.104, 10.858], [6.876, 3.673, 9.23], [5.668, 2.308, 6.832], [4.758, 0.278, 12.158], [1.712, 0.828, 12.07], [7.638, 4.477, 6.348], [7.337, 4.781, 10.261], [6.964, 2.128, 9.727], [7.037, 1.801, 6.092], [3.736, 7.984, 9.127], [2.504, 10.393, 15.046], [10.138, 10.197, 9.901], [4.227, 7.091, 6.72], [0.634, 2.072, 6.9], [2.06, 8.692, 7.202], [7.913, 8.425, 12.956], [4.961, 6.894, 13.838], [3.469, 5.634, 10.004], [6.32, 9.393, 14.977], [0.873, 0.051, 10.913], [6.743, 3.102, 15.063], [10.15, 5.696, 7.332], [2.202, 6.611, 20.365], [1.544, 3.213, 7.638], [5.978, 0.838, 9.479], [6.539, 0.26, 5.715], [0.088, 8.867, 9.034], [5.784, 6.479, 8.697], [7.687, 3.846, 7.846], [4.573, 2.698, 7.958], [7.85, 9.067, 14.461], [4.608, 6.754, 9.785], [0.469, 8.68, 7.452], [9.09, 5.178, 6.207], [5.199, 7.208, 11.214], [5.279, 3.87, 8.872], [4.584, 9.302, 12.728], [10.352, 9.984, 6.676], [1.108, 2.371, 11.979], [9.004, 8.23, 11.775], [9.738, 0.863, 8.807], [7.657, 3.685, 16.304], [5.798, 6.813, 7.09], [8.82, 5.448, 10.27], [4.536, 1.378, 8.913], [9.944, 0.983, 7.206], [3.575, 8.362, 7.538], [3.056, 5.232, 20.23], [6.461, 5.6, 6.261], [3.594, 3.835, 13.016], [6.073, 9.755, 6.931], [5.457, 1.263, 13.22], [9.519, 5.755, 8.825], [6.605, 8.215, 6.779], [3.15, 3.108, 7.297], [6.627, 10.364, 8.347], [1.504, 2.949, 9.225], [10.481, 7.232, 6.935], [4.676, 1.365, 24.876], [8.437, 6.416, 18.709], [1.174, 8.086, 26.266], [1.171, 9.34, 24.682], [4.457, 9.034, 18.074], [6.422, 5.502, 25.165], [1.565, 5.602, 14.894], [1.176, 6.615, 24.878], [6.422, 4.127, 26.636], [8.17, 9.342, 24.683], [9.923, 5.504, 25.166], [4.675, 2.835, 26.267], [7.608, 2.928, 19.577], [6.176, 1.762, 20.626], [0.077, 1.418, 21.319], [10.014, 8.433, 19.225], [8.173, 6.618, 24.875], [8.337, 5.26, 20.949], [2.916, 10.255, 23.033], [1.176, 4.089, 24.686], [9.473, 8.08, 22.296], [6.478, 10.412, 23.014], [6.046, 9.205, 19.284], [7.113, 4.938, 19.261], [8.94, 8.003, 17.48], [2.925, 1.687, 26.693], [2.923, 4.128, 26.644], [10.059, 0.096, 22.947], [8.107, 4.096, 22.614], [9.919, 1.689, 26.693], [2.925, 6.939, 26.693], [5.421, 7.743, 22.342], [6.741, 0.507, 18.893], [9.2, 7.057, 20.614], [8.609, 0.644, 20.852], [6.423, 9.379, 26.641], [8.174, 1.37, 24.867], [4.674, 6.617, 24.874], [2.878, 5.307, 22.974], [9.921, 0.252, 25.166], [4.722, 9.516, 22.55], [6.422, 6.936, 26.692], [9.923, 6.938, 26.692], [4.679, 9.342, 24.681], [4.67, 4.09, 24.684], [2.923, 0.253, 25.166], [4.778, 2.954, 20.077], [1.235, 10.185, 20.821], [1.172, 1.365, 24.882], [4.754, 5.959, 21.967], [4.675, 8.086, 26.265], [9.88, 5.369, 23.124], [2.924, 9.38, 26.634], [8.173, 2.836, 26.262], [8.274, 9.689, 22.308], [0.015, 1.599, 19.296], [8.173, 4.094, 24.68], [6.428, 1.686, 26.69], [8.172, 8.087, 26.267], [9.922, 4.13, 26.637], [6.426, 0.25, 25.165], [1.618, 2.931, 21.263], [5.656, 5.845, 20.174], [8.626, 1.315, 18.736], [1.054, 4.462, 22.527], [8.608, 0.0, 14.422], [1.173, 2.838, 26.27], [1.98, 7.44, 18.992], [2.924, 5.5, 25.17], [9.918, 9.38, 26.638], [2.055, 4.403, 17.444], [6.374, 5.275, 22.996], [10.499, 7.881, 12.293], [2.777, 3.294, 19.368], [5.667, 1.131, 15.286], [9.855, 2.976, 22.355], [8.38, 2.338, 16.97], [9.95, 0.967, 15.693], [6.711, 4.425, 17.384], [9.944, 5.975, 14.644], [2.438, 3.622, 14.968], [1.261, 8.811, 22.566], [6.982, 8.394, 17.703], [5.09, 10.416, 20.764], [1.281, 9.546, 18.803], [4.237, 4.562, 15.516], [2.14, 6.392, 16.833], [0.726, 6.163, 20.98], [1.482, 7.01, 10.942], [3.079, 7.543, 21.37], [6.884, 2.608, 22.217], [3.064, 3.61, 10.733], [1.492, 4.874, 11.63], [1.247, 10.302, 16.072], [7.576, 8.528, 20.642], [9.29, 10.259, 17.374], [5.047, 8.069, 16.243], [10.334, 3.944, 13.61], [3.458, 1.211, 15.306], [5.379, 4.704, 13.785], [0.066, 6.945, 16.675], [8.801, 4.704, 15.842]]}, "structure_after_r2SCAN": {"cell_angstrom": [10.5, 10.5, 32.0], "elements": "O O O O O O O O O O Si O O Si O Si O Si Si Si O O Si O Si Si O O O O O O O O O Si Si Si Si O O O O Si Si Si Si O O O O O O Si O Si Si Si O Si Si O O O Si O O O O O O O O O Hf O O Hf O O O O Hf Hf O Hf Hf O O O O O O O Hf Hf Hf O O O Hf O O O O Hf O O O O O Hf Hf O O O O Hf O O O Hf Hf O O Hf Hf O O O Hf O Hf O O Hf Hf O Hf O Hf O O O O Bi Bi O O Bi O Bi Bi Bi O O Bi O Bi O Bi O O Bi O O O O Bi O O Bi O O", "tags": "111111010110011001101100110001111110100000001100101011010100010101000000212212122222111121121111122112211112221212222211212122112222211111212211111111111111111111111111111111", "positions_angstrom": [[2.8, 7.544, 12.354], [8.397, 8.117, 15.436], [8.921, 9.608, 10.797], [3.26, 0.956, 11.627], [9.592, 4.323, 11.083], [3.308, 9.179, 15.236], [4.453, 9.65, 7.068], [1.652, 0.283, 13.558], [8.537, 1.467, 6.62], [8.543, 6.911, 10.925], [4.382, 7.808, 12.566], [7.376, 3.233, 5.307], [0.946, 4.693, 7.308], [0.28, 3.89, 12.111], [5.69, 0.124, 10.86], [6.876, 3.673, 9.23], [5.668, 2.308, 6.832], [4.722, 0.358, 12.142], [1.679, 0.888, 12.057], [7.638, 4.477, 6.348], [7.321, 4.796, 10.247], [6.97, 2.127, 9.722], [7.037, 1.801, 6.092], [3.736, 7.984, 9.127], [2.45, 10.52, 15.046], [10.132, 10.202, 9.898], [4.227, 7.091, 6.72], [0.634, 2.072, 6.9], [2.06, 8.692, 7.202], [7.885, 8.495, 12.926], [4.948, 7.014, 13.834], [3.521, 5.666, 10.08], [6.253, 9.534, 14.904], [0.849, 0.07, 10.919], [6.627, 3.28, 15.019], [10.15, 5.696, 7.332], [2.033, 6.783, 20.271], [1.544, 3.213, 7.638], [5.978, 0.838, 9.479], [6.539, 0.26, 5.715], [0.088, 8.867, 9.034], [5.784, 6.479, 8.697], [7.687, 3.846, 7.846], [4.573, 2.698, 7.958], [7.781, 9.187, 14.409], [4.634, 6.791, 9.81], [0.469, 8.68, 7.452], [9.09, 5.178, 6.207], [5.217, 7.321, 11.215], [5.279, 3.87, 8.872], [4.524, 9.401, 12.741], [10.352, 9.984, 6.676], [1.065, 2.42, 11.956], [8.966, 8.262, 11.746], [9.738, 0.863, 8.807], [7.56, 3.863, 16.249], [5.798, 6.813, 7.09], [8.8, 5.472, 10.267], [4.536, 1.378, 8.913], [9.944, 0.983, 7.206], [3.575, 8.362, 7.538], [2.86, 5.392, 20.111], [6.461, 5.6, 6.261], [3.505, 3.911, 12.994], [6.073, 9.755, 6.931], [5.423, 1.377, 13.168], [9.519, 5.755, 8.825], [6.605, 8.215, 6.779], [3.15, 3.108, 7.297], [6.627, 10.364, 8.347], [1.504, 2.949, 9.225], [10.481, 7.232, 6.935], [4.514, 1.645, 24.835], [8.31, 6.618, 18.674], [1.011, 8.366, 26.225], [1.009, 9.62, 24.642], [4.342, 9.156, 18.042], [6.26, 5.782, 25.124], [1.482, 5.778, 14.82], [1.014, 6.895, 24.837], [6.26, 4.407, 26.595], [8.007, 9.622, 24.642], [9.761, 5.784, 25.125], [4.513, 3.115, 26.226], [7.424, 3.126, 19.473], [6.021, 1.97, 20.561], [-0.102, 1.664, 21.299], [9.885, 8.631, 19.187], [8.01, 6.898, 24.834], [8.174, 5.47, 20.892], [2.756, 10.515, 22.969], [1.014, 4.369, 24.645], [9.361, 8.348, 22.235], [6.33, 10.705, 22.955], [5.907, 9.395, 19.274], [6.976, 5.144, 19.215], [8.834, 8.176, 17.45], [2.763, 1.967, 26.652], [2.76, 4.408, 26.603], [9.889, 0.359, 22.91], [7.926, 4.362, 22.585], [9.756, 1.969, 26.652], [2.763, 7.219, 26.652], [5.237, 8.018, 22.262], [6.61, 0.681, 18.839], [9.055, 7.268, 20.6], [8.428, 0.889, 20.813], [6.26, 9.659, 26.6], [8.011, 1.65, 24.826], [4.511, 6.897, 24.833], [2.711, 5.576, 22.915], [9.758, 0.532, 25.125], [4.581, 9.793, 22.522], [6.26, 7.216, 26.652], [9.761, 7.218, 26.651], [4.517, 9.622, 24.64], [4.508, 4.37, 24.644], [2.76, 0.533, 25.125], [4.555, 3.071, 19.979], [1.046, 10.403, 20.795], [1.01, 1.645, 24.842], [4.589, 6.215, 21.929], [4.512, 8.366, 26.224], [9.724, 5.641, 23.069], [2.761, 9.66, 26.594], [8.011, 3.116, 26.221], [8.123, 9.929, 22.278], [-0.149, 1.853, 19.273], [8.011, 4.374, 24.639], [6.266, 1.966, 26.649], [8.01, 8.367, 26.226], [9.759, 4.41, 26.596], [6.263, 0.53, 25.124], [1.482, 3.119, 21.281], [5.497, 6.017, 20.137], [8.474, 1.512, 18.688], [0.887, 4.705, 22.499], [8.574, 0.099, 14.361], [1.011, 3.118, 26.229], [1.803, 7.606, 18.892], [2.762, 5.78, 25.129], [9.756, 9.66, 26.597], [1.936, 4.569, 17.298], [6.224, 5.577, 22.954], [10.469, 7.907, 12.245], [2.562, 3.433, 19.358], [5.613, 1.263, 15.243], [9.675, 3.242, 22.295], [8.238, 2.492, 16.901], [9.855, 1.12, 15.654], [6.639, 4.666, 17.302], [9.86, 6.124, 14.601], [2.299, 3.789, 15.044], [1.142, 9.038, 22.537], [6.883, 8.616, 17.67], [4.947, 10.618, 20.701], [1.161, 9.742, 18.791], [4.12, 4.743, 15.475], [2.046, 6.588, 16.761], [0.562, 6.356, 20.904], [1.482, 7.048, 10.93], [2.929, 7.726, 21.236], [6.682, 2.923, 22.11], [3.065, 3.645, 10.773], [1.457, 4.921, 11.582], [1.191, 10.517, 16.076], [7.431, 8.743, 20.616], [9.199, 10.442, 17.338], [5.015, 8.207, 16.235], [10.34, 4.03, 13.614], [3.426, 1.326, 15.268], [5.272, 4.809, 13.76], [-0.036, 7.099, 16.598], [8.756, 4.812, 15.777]]}, "run_times": ["melt and quench of 2 cells with the learned potential PET-MAD, 64 runs (174 atoms): 2,103 to 5,799 s each on 4 vCPUs (AMD EPYC, Intel Xeon).", "r²SCAN relaxation, 127 runs (174 atoms): 125 to 728 s each on 16 vCPUs (AMD EPYC, Intel Xeon).", "HSE06 single point, 4 runs (174 atoms): 515 to 901 s each on 16 vCPUs (AMD EPYC)."]}